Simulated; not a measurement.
{"formula": "ScAlO3", "space_group": "Pnma", "property": "vacancy", "of": {"defect": "Sc vacancy", "charge": 0}, "method": {"name": "r²SCAN supercell, relaxed in a fixed cell", "program": "dft", "known_error": "In 25 pure metals the vacancy's energy was 0.3 eV from the measured one on average and up to 1.1 eV off, and five vacancies other than O's in compounds with a gap were 0.2 to 1.1 eV too low; no alloy or metallic compound was checked, and of magnetic compounds only two oxides, whose O vacancies were 0.3 and 0.9 eV too high."}, "notes": ["It is in a supercell of 120 atoms that repeats every 10.2 Å.", "In the compound the chemical potential of Sc is at most its element's, and wherever it is lower, the vacancy costs less by as much.", "Only the neutral defect was calculated, though in a crystal with a gap a charged one may cost less.", "The remaining notes are on the crystal's structure and ground state.", "The gap in r²SCAN is typically 20 to 30% too narrow, by our tests."], "caution": "Some of these results are doubtful; see the notes after them.", "values": {"formation_energy_with_its_atom_put_in_its_element_eV": 13.7, "the_same_with_no_atom_moved_eV": 14.95, "element_as": "hcp Sc (space group P6_3/mmc, ferromagnetic in r²SCAN, unlike the real metal; the moments lower that metal by about 40 meV per Sc atom)", "change_of_net_moment_muB": null}, "structure": {"cell": {"a": 5.223, "b": 7.211, "c": 4.929}, "sites": [["Sc", "4c", 0.0695, 0.25, 0.4784], ["Al", "4a", 0, 0, 0], ["O", "4c", 0.4555, 0.25, 0.6208], ["O", "8d", 0.1947, 0.5617, 0.6915]], "relaxed_in": "r²SCAN", "starting_structure": "a measured one from the Crystallography Open Database"}, "ground_state": {"method": "r²SCAN", "program": "dft", "energy_above_hull_meV_per_atom": 15, "magnetic_order": "none"}, "notes_on_the_results": {"notes": ["Relaxing moves the nearest atoms: 6 O by between 0.28 Å inwards and 0.19 Å outwards. The distances that shorten by 0.4 Å or more, to under 3.6 Å, are 1 O–O from 2.72 to 1.51 Å, 4 Al–O from 3.66 to 3.13 Å and 2 O–O from 3.81 to 3.36 Å.", "It has a moment of 1.00 μB. A state with another net moment lies within 0.02 eV of this one, so its moment is unsure. The crystal's gap in r²SCAN is 5.19 eV, and the vacancy leaves 1.0 empty states in it, about 0.6 eV above the valence band, and 2.0 empty states in it, about 3.8 eV above the valence band.", "Many real oxides, nitrides and halides trap a hole on one or two anions beside a cation's vacancy, and a functional without exact exchange tends to spread it. So such a vacancy's empty levels may lie much deeper in the gap, and nothing here shows that it is a shallow acceptor.", "A learned potential (PET-OMat) gave DFT its first guess. It also pushed the atoms around this vacancy to look for other minima, and the lowest that it reached in that way led DFT to the form that counts. Such a search can miss a still lower one. Four further starting structures for DFT had a new bond between two of the vacancy's anions. Those gave no clearly lower form. Also relaxed: the same site from its first guess, 0.02 eV higher (its largest move is O's 0.19 Å); the same site from a starting structure with bonded anions, 1.10 eV higher (its largest move is O's 1.13 Å, its shortest new contact is O–O at 1.45 Å and its highest filled level lies about 0.3 eV above the valence band); the same site from a starting structure with bonded anions, 1.12 eV higher (its largest move is O's 0.86 Å and its shortest new contact is O–O at 1.52 Å); the same site from a starting structure with bonded anions, 1.38 eV higher; the same site from a starting structure with bonded anions, 1.64 eV higher."]}, "run_times": {"this_property": ["The learned potential PET-OMat, relaxations of a supercell with a vacancy (119 atoms, 1 defect position): 64 s on 16 vCPUs (AMD EPYC).", "r²SCAN relaxation in a fixed cell, 13 runs (9 k-points): from 40 s (120 atoms, 5 steps) to 7.4 min (119 atoms, spin-polarised, 8 steps) on 16 vCPUs, summing to 37 min.", "r²SCAN single point, 20 runs: from 9 s (20 atoms, 108 k-points) to 5.8 min (119 atoms, 18 k-points, spin-polarised) on 16 vCPUs, summing to 32 min.", "r²SCAN single point, 3 runs: from 10 s (20 atoms, 54 k-points) to 5.1 min (119 atoms, 9 k-points, spin-polarised) on 4 vCPUs, summing to 9.8 min.", "Together these used 19 vCPU-hours.", "Its runs, timed or not, include those on the perfect crystal, but not any shared ones behind its element's energy."]}}